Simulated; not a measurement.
{"formula": "Ba2ZnSbO6", "space_group": "R-3m", "property": "phonon spectrum", "method": {"name": "harmonic phonons by finite displacements in r²SCAN", "program": "The DFT code for the forces and phonopy 4.13 for the interpolation, with our own scripts for the force constants and sums", "known_error": "In our tests of r²SCAN on magnetic insulators, mostly with a U, the highest optical frequency at Γ, without any longitudinal shift, was typically 1% from the measured one and at worst 35% (17 crystals), and the entropy, which lacks the spins' part, up to 22% too low (4)."}, "notes": ["The force constants are from frozen waves at 6 distinct wavevectors, on a superlattice that is at least 11 Å across. The softest waves were calculated again with more k-points.", "Its magnetic state has less symmetry than its space group, as has any distortion that comes with it, which can split modes, and where it makes two kinds of one named point, the softer is listed.", "The sums over the modes are given whether or not the crystal survives to each temperature, and leave out anharmonicity, thermal expansion and the spins' part.", "An instability between the calculated wavevectors could be missed, as could a weak one to a uniform strain.", "The Debye temperature is that of a Debye spectrum with the same mean frequency, and can lie far from the usual one, which rests on the sound waves.", "Wavevectors q are in the reciprocal axes of the conventional cell.", "The values leave out spin–orbit coupling.", "The remaining notes are on the crystal's structure and ground state.", "By the formula's charges, its anions' p bands have holes, which r²SCAN tends to spread too far. A real crystal would probably trap those, on single anions or between two, and so have a wider gap.", "r²SCAN can choose the wrong magnetic order, or give one to a crystal that really has none."], "caution": "Some of these results are doubtful; see the notes after them.", "values": {"has_imaginary_modes": false, "highest_frequency_cm-1": 734, "optical_frequencies_at_gamma_cm-1": [34, 35, 57, 76, 80, 80, 88, 89, 91, 101, 101, 111, 111, 119, 119, 128, 128, 149, 160, 161, 172, 173, 173, 190, 200, 217, 219, 219, 261, 261, 282, 284, 284, 313, 313, 316, 317, 319, 345, 345, 347, 405, 407, 433, 443, 444, 446, 454, 455, 573, 574, 601, 601, 644, 644, 687, 733], "frequencies_at_zone_boundary_cm-1": {"q = (0, 0, 3/2)": [27, 27, 42, 42, 48, 50, 54, 66, 83, 89, 101, 103, 103, 111, 111, 118, 118, 125, 127, 127, 131, 141, 171, 171, 182, 183, 203, 208, 209, 212, 215, 258, 258, 284, 285, 311, 314, 314, 315, 325, 326, 338, 338, 346, 404, 405, 439, 444, 446, 447, 453, 454, 573, 574, 601, 601, 644, 644, 698, 731], "q = (1/2, 0, 1/2)": [51, 52, 58, 72, 78, 80, 81, 86, 91, 93, 94, 102, 108, 111, 118, 129, 137, 141, 151, 153, 164, 173, 176, 186, 187, 191, 201, 210, 228, 238, 248, 254, 268, 272, 281, 300, 314, 314, 318, 325, 345, 351, 360, 395, 406, 423, 423, 433, 438, 449, 470, 472, 553, 555, 603, 646, 652, 655, 696, 728], "q = (0, 1/2, 1)": [55, 56, 66, 73, 76, 81, 83, 84, 87, 94, 101, 105, 105, 120, 120, 122, 127, 152, 157, 158, 162, 163, 166, 173, 182, 186, 215, 223, 229, 238, 242, 248, 271, 278, 280, 302, 308, 316, 318, 336, 337, 354, 358, 388, 409, 424, 425, 434, 435, 450, 471, 472, 551, 555, 603, 646, 652, 667, 686, 729]}, "dispersion_cm-1": {"(ζ, 0, 0)": {"ζ = 0": [0, 0, 0, 34, 35, 57, 76, 80, 80, 88, 89, 91, 101, 101, 111, 111, 119, 119, 128, 128, 149, 160, 161, 172, 173, 173, 190, 200, 217, 219, 219, 261, 261, 282, 284, 284, 313, 313, 316, 317, 319, 345, 345, 347, 405, 407, 433, 443, 444, 446, 454, 455, 573, 574, 601, 601, 644, 644, 687, 733], "ζ = 3/4*": [45, 48, 58, 67, 68, 68, 81, 84, 85, 94, 95, 99, 105, 109, 117, 123, 126, 133, 134, 137, 151, 160, 171, 173, 184, 190, 202, 204, 218, 228, 232, 255, 266, 279, 282, 306, 315, 315, 318, 324, 338, 342, 343, 369, 405, 413, 433, 438, 442, 451, 458, 463, 564, 565, 602, 619, 645, 661, 690, 732], "ζ = 3/2": [55, 56, 66, 73, 76, 81, 83, 84, 87, 94, 101, 105, 105, 120, 120, 122, 127, 152, 157, 158, 162, 163, 166, 173, 182, 186, 215, 223, 229, 238, 242, 248, 271, 278, 280, 302, 308, 316, 318, 336, 337, 354, 358, 388, 409, 424, 425, 434, 435, 450, 471, 472, 551, 555, 603, 646, 652, 667, 686, 729]}, "(ζ, ζ, 0)": {"ζ = 0": [0, 0, 0, 34, 35, 57, 76, 80, 80, 88, 89, 91, 101, 101, 111, 111, 119, 119, 128, 128, 149, 160, 161, 172, 173, 173, 190, 200, 217, 219, 219, 261, 261, 282, 284, 284, 313, 313, 316, 317, 319, 345, 345, 347, 405, 407, 433, 443, 444, 446, 454, 455, 573, 574, 601, 601, 644, 644, 687, 733], "ζ = 1/3*": [53, 56, 64, 77, 77, 82, 88, 90, 92, 98, 101, 102, 113, 119, 131, 138, 140, 141, 148, 156, 158, 160, 168, 179, 191, 194, 204, 220, 232, 239, 250, 254, 269, 274, 281, 302, 309, 312, 323, 324, 351, 354, 372, 373, 419, 423, 424, 427, 447, 448, 471, 471, 548, 552, 622, 623, 651, 677, 688, 728], "ζ = 1/2": [55, 56, 66, 73, 76, 81, 83, 84, 87, 94, 101, 105, 105, 120, 120, 122, 127, 152, 157, 158, 162, 163, 166, 173, 182, 186, 215, 223, 229, 238, 242, 248, 271, 278, 280, 302, 308, 316, 318, 336, 337, 354, 358, 388, 409, 424, 425, 434, 435, 450, 471, 472, 551, 555, 603, 646, 652, 667, 686, 729]}, "(0, 0, ζ)": {"ζ = 0": [0, 0, 0, 34, 35, 57, 76, 80, 80, 88, 89, 91, 101, 101, 111, 111, 119, 119, 128, 128, 149, 160, 161, 172, 173, 173, 190, 200, 217, 219, 219, 261, 261, 282, 284, 284, 313, 313, 316, 317, 319, 345, 345, 347, 405, 407, 433, 443, 444, 446, 454, 455, 573, 574, 601, 601, 644, 644, 687, 733], "ζ = 3/4*": [8, 9, 39, 40, 42, 63, 66, 67, 76, 89, 93, 102, 102, 106, 111, 111, 119, 119, 127, 127, 141, 163, 169, 169, 174, 174, 196, 206, 214, 215, 216, 259, 259, 284, 284, 296, 313, 313, 316, 320, 321, 342, 342, 348, 404, 406, 435, 445, 445, 445, 453, 454, 573, 574, 601, 601, 644, 644, 692, 733], "ζ = 3/2": [27, 27, 42, 42, 48, 50, 54, 66, 83, 89, 101, 103, 103, 111, 111, 118, 118, 125, 127, 127, 131, 141, 171, 171, 182, 183, 203, 208, 209, 212, 215, 258, 258, 284, 285, 311, 314, 314, 315, 325, 326, 338, 338, 346, 404, 405, 439, 444, 446, 447, 453, 454, 573, 574, 601, 601, 644, 644, 698, 731]}}, "density_of_states": {"bin_width_cm-1": 40, "percent_of_modes": [1, 9, 14, 11, 9, 7, 6, 7, 7, 2, 7, 6, 0, 2, 1, 3, 4, 2, 2]}, "mean_frequency_cm-1": 279, "mean_frequency_by_element_cm-1": {"Ba": 90, "Zn": 201, "Sb": 227, "O": 364}, "debye_temperature_of_the_mean_frequency_K": 535, "widest_gap_cm-1": 76, "branch_groups": [{"branches": 44, "range_cm-1": [0, 395], "kinetic_energy_percent": {"O": 48, "Ba": 27, "Zn": 13, "Sb": 12}}, {"branches": 8, "range_cm-1": [404, 472], "kinetic_energy_percent": {"O": 93}}, {"branches": 2, "range_cm-1": [548, 574], "kinetic_energy_percent": {"O": 93}}, {"branches": 5, "range_cm-1": [601, 698], "kinetic_energy_percent": {"O": 93}}, {"branches": 1, "range_cm-1": [728, 734], "kinetic_energy_percent": {"O": 95}}], "zero_point_energy_meV_per_atom": 51.9, "vibrational_free_energy_meV_per_atom": {"50 K": 51, "100 K": 49, "200 K": 35, "298 K": 12, "600 K": -96, "1000 K": -297}, "vibrational_entropy_J_per_K_mol_atoms": {"50 K": 2.7, "100 K": 8.3, "200 K": 18.3, "298 K": 26.0, "600 K": 41.7, "1000 K": 54.1}, "isochoric_heat_capacity_J_per_K_mol_atoms": {"50 K": 5.3, "100 K": 11.1, "200 K": 17.7, "298 K": 20.8, "600 K": 23.7, "1000 K": 24.5}, "isochoric_specific_heat_at_298_K_J_per_g_K": 0.373, "mean_on_site_force_constant_N_per_m": {"Ba": 75, "Zn": 193, "Sb": 531, "O": 154}, "rms_displacement_along_one_axis_at_298_K_Å": null, "rms_displacement_along_one_axis_at_0_K_Å": null, "rms_displacement_by_axis_at_298_K_Å": null}, "structure": {"cell": {"a": 5.829, "c": 29.411}, "sites": [["Ba", "6c", 0, 0, 0.1258], ["Ba", "6c", 0, 0, 0.291], ["Zn", "3a", 0, 0, 0], ["Zn", "3b", 0, 0, 0.5], ["Sb", "6c", 0, 0, 0.4091], ["O", "18h", 0.1509, 0.8491, 0.4558], ["O", "18h", 0.1645, 0.8355, 0.6249]], "relaxed_in": "r²SCAN", "starting_structure": "a calculated one from the Alexandria database"}, "ground_state": {"method": "r²SCAN", "program": "dft", "energy_above_hull_meV_per_atom": 80, "magnetic_order": "antiferromagnetic"}, "notes_on_the_results": {"notes": ["With so small a gap the electrons are smeared by 0.15 eV, as a metal's are, which can put some of them across it.", "The band gap in r²SCAN is too small for Born charges, so the LO–TO splitting is left out near Γ, and the top of each band of modes may be too low. So may the highest frequency, and any gap between the bands may be too wide or not be real.", "No mode is imaginary at the wavevectors that were calculated. Between them the interpolation dips to 4i cm⁻¹ in a few modes, which is probably its own error.", "The zone's boundary is listed only where a wave doubles the cell. The softest mode there has 44% of its kinetic energy on Ba, 25% on Sb and 21% on O, and moves the atoms mostly perpendicular to c.", "The displacements are unsettled and may be far off, and the sums at 50 to 200 K are less sure than the rest, since they rest on the longest waves, which the interpolation makes too soft.", "The forces are those of its calculated antiferromagnetic order at 0 K.", "The dispersion's lines are in the reciprocal axes of the conventional cell, and run from Γ up to the wave that doubles the primitive cell. A point with * is interpolated, which is least sure for the lowest branches, and can make a real mode imaginary. The moments make some equivalent directions unlike. Each line is only one of those, and its indices don't say which. Here the interpolation may well make the lowest modes too soft. Without the LO–TO splitting, its longitudinal modes may be too low at ζ = 0, and any interpolated point is less sure.", "The remaining notes are on the crystal's structure and ground state.", "The ground state's band edges weren't searched for again with spin–orbit coupling, so its gap with that may be too wide."]}, "run_times": {"this_property": ["r²SCAN single point, 181 runs (spin-polarised): from 28 s (40 atoms, 96 k-points) to 7.8 min (80 atoms, 120 k-points) on 16 vCPUs, summing to 5.8 h.", "phonopy, phonon spectrum and thermal properties from given force constants (20 atoms): 3 s on 4 vCPUs (Intel Xeon).", "phonopy, phonon density of states from given force constants (20 atoms): 2 s on 4 vCPUs (Intel Xeon).", "phonopy, phonon dispersion from given force constants (20 atoms): 2 s on 4 vCPUs (Intel Xeon).", "Together these used 93 vCPU-hours."]}}